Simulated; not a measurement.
{"formula": "Nb5Se4", "space_group": "I4/m", "property": "dilute substitutional solute", "of": {"solute": "Cu"}, "method": {"name": "r²SCAN supercell, relaxed in a fixed cell and corrected for its strain", "program": "dft", "known_error": "In pure non-magnetic metals, plain r²SCAN missed 22 measured heats of solution by 0.13 eV on average and up to 0.5, 32 changes of volume by 0.6 Å³ and up to 3.8, with transition metals' the worst, and 18 bindings with a vacancy by 0.07 eV and up to 0.2, and all three heats at saturation were 0.3 to 0.7 eV too high; no compound was checked."}, "notes": ["One atom of Cu took the place of one of Se or Nb in a supercell of 54 atoms that repeats every 9.9 Å, and the atoms were relaxed in the fixed cell. Each of three unlike sites was calculated.", "An element's sites are numbered in the order in which the structure lists them."], "structure": {"cell": {"a": 9.942, "c": 3.45}, "sites": [["Nb", "2a", 0, 0, 0], ["Nb", "8h", 0.3048, 0.3737, 0], ["Se", "8h", 0.0589, 0.2809, 0]], "relaxed_in": "r²SCAN", "starting_structure": "a calculated one from the Materials Project"}, "values": {"replaces": "Se", "heat_of_solution_from_its_element_eV": 1.05, "chemical_potential_of_the_replaced_atom_for_that_heat_from_its_element_eV": -1.76, "heat_of_solution_at_saturation_eV": 1.05, "change_of_volume_Å3_per_solute_atom": -3.2}, "ground_state": {"method": "r²SCAN", "program": "dft", "energy_above_hull_meV_per_atom": 12, "magnetic_order": "none"}, "notes_on_the_results": {"notes": ["Its heat of solution on Se is 1.05 eV, counted from fcc Cu (space group Fm-3m). That is for the growth of the host that favours the solute most, with a chemical potential, counted from the element at 0 K, of −1.76 eV for Se, in equilibrium with solid Nb₂Se from the Materials Project and solid Nb₃Se₄ from the Materials Project. The heat would be 1.15 eV on Nb2 and 1.28 eV on Nb1, in the growth that favours each. None of the compounds of Cu that were calculated would form first in that growth, so the heat at saturation is the same. The higher the heat at saturation, the less dissolves.", "With the Cu on Se, relaxing moves the nearest atoms: 6 Nb by between 0.06 Å inwards and 0.05 Å outwards. The Cu ends 0.05 Å off the site, and as nearest neighbours has 6 Nb at 2.63 to 2.80 Å. By the cell's stress and the host's bulk modulus, each atom of Cu would shrink the crystal by 3.2 Å³, or 17% of a mean atom's volume. The Cu has next to no moment.", "On Nb2 the Cu would change the volume by +0.8 Å³, and has 5 Se at 2.57 to 2.72 Å and 3 Nb at 2.74 to 3.08 Å. On Nb1 it would change the volume by −5.5 Å³, and has 8 Nb at 2.81 Å and 4 Se at 2.97 Å.", "No site between the atoms was calculated. Each cell was relaxed again after the Cu had been pushed 0.3 Å off its place, so that no symmetry could hold it. That gained no more than 0.02 eV. A lower form may still have been missed. Zero-point motion and the entropy of vibrations are left out."]}, "run_times": {"this_property": ["Choice of a supercell: 3 s on 16 vCPUs (AMD EPYC).", "r²SCAN single point (9 atoms, 768 k-points): 27 s on 4 vCPUs (Intel Xeon).", "r²SCAN single point, 8 runs: from 7 s (9 atoms, 768 k-points) to 2.9 min (54 atoms, 128 k-points) on 16 vCPUs (AMD EPYC), summing to 9.6 min.", "r²SCAN relaxation in a fixed cell, 9 runs (54 atoms, 3×3×3 k-mesh): from 20 s (4 steps) to 2.5 min (7 steps) on 16 vCPUs (AMD EPYC), summing to 14 min.", "Together these used 6.3 vCPU-hours.", "Its runs, timed or not, include those on the perfect crystal, but not any shared ones behind its elements' energies and its competing phases."]}}